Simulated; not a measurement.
{"step": "Ru(acac)* + H* → Ru* + Hacac*", "abbreviations": {"Hacac": "acetylacetone (enol), C5H8O2", "acac": "acetylacetonate, C5H7O2"}, "face": "RuAl(110)", "about": "Part of a network of reactions for the thermal atomic layer deposition of RuAl on itself. The slab was cut from the crystal at rev-vdW-DF2's lattice (a = 2.993 Å), and is 6.3 Å thick, with its lowest 50% of atoms held and Al and Ru outermost. In rev-vdW-DF2 its surface energy is 42% above that of the lowest face that was tried, (100), at chemical potentials midway between those of the film's equilibria with its two neighbouring solids. In rev-vdW-DF2's tests of this slab with Cl, CO and an adatom, a finer k-mesh than the energies' moved an energy of adsorption by up to 0.007 eV (0.4%), a wider cell (where the site was the same) by 0.01 eV (0.6%), and more held layers by 0.05 eV (2.7%), where the percentages are of those energies' mean size. The clean slab has no moment in rev-vdW-DF2, but r²SCAN+rVV10 has a magnetic state that is 1 meV an atom lower, which isn't used.", "method": "Plane-wave PAW DFT in our DFT code. rev-vdW-DF2 made the structures and vibrations, from starts that learned potentials proposed, and r²SCAN+rVV10, optB88-vdW and RPBE are single points on those structures. optB88-vdW is close kin to rev-vdW-DF2, so their agreement shows little, and RPBE has no dispersion, so it binds large fragments too weakly. A star marks what is adsorbed. Each fragment is alone in its cell on a clean face, where a film that grows is crowded and rough. Energies are electronic, with no zero-point energy unless they say so. The slab is Al32Ru32, with its lowest 32 atoms held, in a cell of 1.01 nm² by 25 Å, with a dipole correction. Its k-mesh is 2×2 shifted for structures and 3×3 for energies, which are extrapolated from a Gaussian smearing of 0.2 eV. Each energy had a search for lower electronic states. rev-vdW-DF2's also tested for a magnet, and the other methods have spin only where it found one. Wavenumbers are with the slab held still, so by the reduced mass the stretch of a bond to one of its atoms is too low, by up to about half where that atom is much the lighter. Reactants and products are each at their lowest found, and apart, from runs that aren't among those timed here. Atoms count as bonded within 1.22 times the sum of their covalent radii plus 0.1 Å, and hollows of different stacking aren't told apart.", "search": "The learned potential PET-MAD began 32 scans, and refined the lowest. Another learned potential climbed from 32 copies of the lowest tops. DFT tried 2 of the lowest paths, and a lower one may exist. Moves between sites and conformers are taken to be faster than the step. One calculator jumped between all these structures, which is the likely cause of any warning on its trajectory's energy.", "known_errors": ["Against 15 barriers of small molecules on Ru, Rh, Ir and NiAl, derived from measurements (three are those of functionals that match molecular beams, one of them RPBE), the mean absolute error was 0.41 eV (46% of the mean size) in rev-vdW-DF2, 0.50 (55%) in r²SCAN+rVV10, 0.35 (39%) in optB88-vdW and 0.16 (18%) in RPBE. On average rev-vdW-DF2 put the 7 from the gas 0.56 eV (77%) too low, the 5 splittings on the surface 0.29 eV (31%) too low and the 3 recombinations 0.28 eV (22%) too high. In rev-vdW-DF2, 29 differences between them of over 0.2 eV (0.87 on average) were 58% off, and 86% had the right sign. So rev-vdW-DF2 missed our pass mark (0.2 eV and 25%, with differences under 50% off and 85% right in sign). RPBE met it. Trends between faces are barely tested. No measured case had a halogen, a precursor or a large ligand, or was on Mo or a silicide.", "In all 26 whole reactions that were checked against tabulated enthalpies (of metal halides, carbonyls and RuO₄), all four methods put the way from the gaseous precursor to the film too far uphill, by a mean 1.6 to 1.9 eV a molecule (47% to 57% of the mean size). Their spread doesn't show this error, and how it's shared among the steps is unknown.", "A random 162 steps were searched again on PET-MAD alone, about three times as hard and from another seed. In rev-vdW-DF2 its top was over 0.1 eV lower (about 14% of a typical barrier) in 24, and that much higher in 11. Only 10 of the lower ones were converged saddles that lead to the products, and those were at most 0.5 eV lower.", "As a test of the program alone, VASP made r²SCAN+rVV10 single points on the same structures for 1099 steps of smaller fragments without spin. Its barriers differed from our DFT code's by a mean 0.004 eV (0.6% of their mean size), and by at most 0.03."], "outcome": "The top is a saddle that was converged on DFT's forces, with a negative curvature along its mode. DFT relaxations from its two sides gave the structures before and after it. Those could stop at 0.05 eV/Å, so either may be a shelf and no true minimum. It's the highest point of a path of several stages, not all of which DFT followed.", "top_above_the_reactants_eV": {"rev-vdW-DF2": 1.99, "r²SCAN+rVV10": 2.14, "optB88-vdW": 2.02, "RPBE": 2.02, "range": "0.15 eV, 7% of their mean size (0.15 eV without RPBE)"}, "reaction_energy_eV": {"rev-vdW-DF2": 0.75, "r²SCAN+rVV10": 0.93, "optB88-vdW": 0.76, "RPBE": 0.84, "range": "0.18 eV, 22% of their mean size (0.18 eV without RPBE)", "signs": "agree"}, "rates": {"about": "By transition-state theory, at kT/h over the highest in free energy of the top and the two sides, with no tunnelling, diffusion or count of equivalent paths. Where two fragments meet, a constant is per site, and is to be multiplied by both coverages. The adsorbate's atoms vibrate harmonically on a rigid slab, with imaginary modes and those under 50 cm⁻¹ raised to that, which understates the entropy of what is loosely bound.", "°C": [200, 300, 400], "forward": {"rev-vdW-DF2_zero_point_change_to_the_top_eV": -0.07, "rev-vdW-DF2_prefactor_over_the_top_at_300_°C_per_s": "2.9e+12", "log10_rate_constant_per_s": {"rev-vdW-DF2": [-8.0, -4.4, -1.8], "r²SCAN+rVV10": [-9.6, -5.7, -3.0], "optB88-vdW": [-8.3, -4.6, -2.0], "RPBE": [-8.3, -4.6, -2.0], "range": [1.6, 1.3, 1.2], "range_without_RPBE": [1.6, 1.3, 1.2]}}, "backward": {"rev-vdW-DF2_zero_point_change_to_the_top_eV": -0.2, "rev-vdW-DF2_prefactor_over_the_top_at_300_°C_per_s": "7.5e+12", "log10_rate_constant_per_s": {"rev-vdW-DF2": [1.8, 3.7, 5.2], "r²SCAN+rVV10": [2.1, 4.0, 5.4], "optB88-vdW": [1.6, 3.6, 5.1], "RPBE": [2.5, 4.3, 5.7], "range": [0.9, 0.7, 0.6], "range_without_RPBE": [0.5, 0.4, 0.3]}}}, "in_rev-vdW-DF2": {"apart": {"Ru(acac)*": "Ru to 2 Al and 2 Ru; C to 1 Ru (×2); O to 2 Al and 1 Ru", "H*": "H to 2 Ru", "Ru*": "Ru to 2 Al and 2 Ru", "Hacac*": "C to 1 Ru (×3); O to 2 Al and 1 Ru; O to 1 Al"}, "along_the_path": {"before": {"eV_against_the_top_on_the_structures_mesh": -0.79, "parting_Ru1–O7_Å": 1.96, "forming_O7–H16_Å": 2.85, "bonded": "Ru to 2 Al and 2 Ru; C to 1 Ru (×2); C to 1 Al and 1 Ru; O to 2 Al and 1 Ru; H to 1 Al and 1 Ru"}, "top": {"eV_against_the_top_on_the_structures_mesh": 0.0, "parting_Ru1–O7_Å": 2.17, "forming_O7–H16_Å": 1.32, "bonded": "Ru to 2 Al and 2 Ru; C to 1 Ru (×3); O to 2 Al and 1 Ru; H to 1 Ru"}, "after": {"eV_against_the_top_on_the_structures_mesh": -0.52, "parting_Ru1–O7_Å": 2.4, "forming_O7–H16_Å": 0.98, "bonded": "Ru to 2 Al and 2 Ru; C to 1 Ru (×3); O to 2 Al and 1 Ru"}}, "at_the_top": {"bonds_to_the_slab_Å": {"Ru1–Al(s)": [2.36, 2.47], "Ru1–Ru(s)": [2.46, 2.71], "C6–Ru(s)": [2.27], "C8–Ru(s)": [2.21], "C10–Ru(s)": [2.17], "O15–Al(s)": [2.0, 2.24], "O15–Ru(s)": [2.18], "H16–Ru(s)": [1.83]}, "own_bonds_Å": {"C2–C6": 1.51, "Ru1–O7": 2.17, "C6–O7": 1.4, "C6–C8": 1.43, "C8–C10": 1.49, "C10–C11": 1.51, "C10–O15": 1.41}, "bader_charge_e": -1.84, "bader_charges_e": {"Ru1": -0.57, "C2": 0.04, "C6": 0.42, "O7": -1.0, "C8": -0.19, "C10": 0.37, "C11": 0.04, "O15": -1.25}, "work_function_eV": {"clean": 4.91, "with_it": 4.32}, "d_band_centre_of_the_bonded_atoms_when_clean_eV": -0.83, "largest_move_of_a_slab_atom_Å": 0.24, "wavenumbers_cm-1": "1126i 91 96 129 150 174 180 192 201 214 219 260 292 319 335 382 425 487 505 537 548 738 773 817 857 874 937 978 994 1008 1085 1129 1191 1252 1343 1350 1382 1407 1418 1427 1439 2908 2909 2910 2984 3004 3028 3044", "structure_Å": "Ru1 0.00 0.00 1.69; C2 1.38 -4.06 3.09; H3 2.41 -3.70 2.93; H4 1.34 -5.12 2.80; H5 1.17 -3.98 4.17; C6 0.39 -3.21 2.34; O7 0.57 -1.86 2.67; C8 -0.94 -3.61 2.03; H9 -1.69 -2.83 2.23; C10 -1.54 -4.98 1.99; C11 -1.50 -5.91 3.18; H12 -2.08 -6.82 2.97; H13 -1.93 -5.39 4.06; H14 -0.47 -6.20 3.42; O15 -2.80 -4.85 1.39; H16 1.40 -1.48 1.72; Al(s) -0.76 -1.29 -0.13; Al(s) 1.12 1.49 0.07; Ru(s) -1.46 1.20 0.12; Ru(s) 1.89 -0.98 0.02; Ru(s) 0.17 -3.62 0.12; Ru(s) -1.48 -5.96 0.06; Al(s) -4.15 -5.99 0.00; Al(s) -2.55 -3.47 -0.04"}}, "run_times": ["a search for a fragment's poses with the learned potential PET-MAD (79 atoms): 822 s on 16 vCPUs (Intel Xeon).", "a search for a step's saddles with the learned potential PET-MAD (80 atoms): 1,460 s on 16 vCPUs (AMD EPYC).", "rev-vdW-DF2 search for a saddle and its ends in our DFT code, with the learned potential PET-MAD choosing the steps (80 atoms): 843 s on 16 vCPUs (Intel Xeon).", "rev-vdW-DF2 relaxation of a slab in our DFT code (64 atoms): 22 s on 16 vCPUs (AMD EPYC).", "rev-vdW-DF2 single point on a slab in our DFT code, with a search for lower electronic states, 3 runs (64 to 80 atoms): 15 to 615 s each on 16 vCPUs (AMD EPYC, Intel Xeon).", "r²SCAN+rVV10 single point on a slab in our DFT code, with a search for lower electronic states, 2 runs (64 to 80 atoms): 104 to 202 s each on 16 vCPUs (AMD EPYC, Intel Xeon).", "optB88-vdW single point on a slab in our DFT code, with a search for lower electronic states, 2 runs (64 to 80 atoms): 29 to 92 s each on 16 vCPUs (AMD EPYC, Intel Xeon).", "RPBE single point on a slab in our DFT code, with a search for lower electronic states, 2 runs (64 to 80 atoms): 24 to 69 s each on 16 vCPUs (AMD EPYC, Intel Xeon).", "searches for saddles and their ends with a learned potential, and not DFT (80 atoms): 14 s on one shared H100.", "rev-vdW-DF2 force constants of an adsorbate by finite differences in our DFT code, 3 runs (80 atoms): 672 to 1,434 s each on 16 vCPUs (Intel Xeon)."]}